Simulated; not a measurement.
{"formula": "IrAs2", "space_group": "P2_1/c", "property": "the gap in a hybrid that is tuned to an exact condition in this crystal", "method": {"name": "an optimally tuned hybrid, starting from the crystal as relaxed in r²SCAN", "program": "Our DFT code; Quantum ESPRESSO 7.5 and the patched development version 8.0dev_s227 for the tuning; Wannier90 4.0.3", "run_in": "an optimally tuned hybrid with spin–orbit coupling", "in_general": "It is a PBE-based variant of Wing et al.'s hybrid (arXiv:2012.03278). Exact exchange has a share 1/ε∞ at long range. At short range it is tuned until removing an electron from a valence Wannier function costs its level's depth. Elements beyond Ni bring spin–orbit coupling. On 16 simple solids' measured cells, ours missed measured gaps by 0.13 eV on average, 0.4 at worst, allowing for omitted zero-point motion. Quantum ESPRESSO gives the energies, Wannier90 the function, pydefect the images' term and our DFT code the bands. Our own scripts find the share and the function's level and spread, and take spin–orbit coupling and off-mesh edges from a simpler hybrid.", "caveats": ["With r²SCAN's permittivity in place of a hybrid's, this version's gaps lay 0.1 eV under the published method's on average in 16 solids, and 0.3 eV under at most."]}, "notes": ["The crystal as relaxed in r²SCAN was calculated, with no atom moved, in a hybrid based on PBE whose share of exact exchange changes smoothly with the distance between electrons, from one value to another, and is half-way at 1.3 Å. That distance, set by a range parameter of 0.2 per bohr, is held fixed. Quantum ESPRESSO and Wannier90 tuned the share, and our DFT code gave the bands.", "None of the solids behind this hybrid's stated error has an element beyond Ba, so its error here may be larger."], "values": {"band_gap_by_the_optimally_tuned_hybrid_in_eV": 1.14, "excess_of_the_least_direct_gap_over_the_band_gap_by_the_optimally_tuned_hybrid_in_eV": 0.17, "tuned_share_of_exact_exchange_at_short_range_in_%": 13.6, "spread_of_the_Wannier_function_that_it's_tuned_on_in_Å²": 4.15}, "structure": {"cell": {"a": 6.09, "b": 6.097, "c": 6.189, "beta": 112.89}, "sites": [["Ir", "4e", 0.2275, 0.0004, 0.2085], ["As", "4e", 0.1616, 0.1291, 0.8161], ["As", "4e", 0.3456, 0.6256, 0.1265]], "relaxed_in": "r²SCAN", "starting_structure": "a measured one from the Crystallography Open Database"}, "notes_on_the_results": {"notes": ["At long range the share is 5.5%, the inverse of the electronic permittivity, which by perturbation theory in r²SCAN is 18.2, the mean of the principal values 17.4, 17.6 and 19.5.", "The share at short range was tuned on a Wannier function of the topmost isolated valence bands (7.5 per formula unit). Of the functions nearest to As, which make up 79% of the levels near the valence top, it had the highest mean level in a first trial. Its centre is 1.10 Å from As and 1.65 Å from Ir, and its spread is 4.15 Å².", "In exact theory, taking an electron out of the highest filled level costs just that level's depth. A solid's bands are too spread out to show whether a hybrid obeys this, so it is asked of the function. In a cell of 72 atoms, with 0.11 eV added for the hole's periodic images, taking the electron out cost 0.01 eV more than the depth at a share of 13%, and 0.11 eV less than the depth at a share of 22%. A straight line through those gives the tuned share, 13.6%. An error of a tenth in the images' term would move that by 0.8 points.", "Band gap in the tuned hybrid, with spin–orbit coupling: 1.14 eV, indirect, from the zone-boundary point k = (0.5, 0, 0) to Γ. The least direct gap is 1.31 eV, at a point near k = (0.43, 0.49, −0.54). Without the coupling the band gap is 1.15 eV. The change that the coupling makes was found on a coarser k-mesh. Here k is in the reciprocal axes of the conventional cell."]}, "run_times": {"this_calculation": ["Our DFT code, r²SCAN DFPT permittivity and Born charges with their ground state (12 atoms, 5×5×5 k-mesh, 8×8×8 k-mesh for the density and further k-points of its own for the field's response): 3.7 min on 16 vCPUs (AMD EPYC).", "pydefect, image-charge correction: 2 s on 4 vCPUs (AMD EPYC).", "Our DFT code, PBE-based global hybrid single point, 2 runs (12 atoms): 36 s (36 k-points) and 1.9 min (72 k-points) on 16 vCPUs (Intel Xeon).", "Our DFT code, PBE-based global hybrid single point with band energies, 2 runs (12 atoms): 2.0 min (36 k-points, bands at 11 k-points) and 3.6 min (72 k-points, bands at 8 k-points) on 16 vCPUs (Intel Xeon).", "Our DFT code, range-separated hybrid single point, 2 runs (12 atoms): 34 s (36 k-points) and 66 s (72 k-points) on 16 vCPUs (Intel Xeon).", "Our DFT code, r²SCAN+SOC single point with band energies (12 atoms, 60 k-points, with a search for the band edges over many further k-points): 22 s on 16 vCPUs (Intel Xeon).", "Our DFT code, PBE-based global hybrid+SOC single point with band energies (12 atoms, 36 k-points, bands at 2 k-points): 3.7 min on 32 vCPUs (AMD EPYC)."]}}